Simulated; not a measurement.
{"formula": "MgAg4Zn5", "space_group": "P4/mmm", "property": "Bader charges", "method": {"name": "r²SCAN, with Bader's analysis of the density", "program": "our DFT code", "known_error": "In our tests on over 100 crystals, our DFT code's and VASP's mean charges of an element differed by 0.01 e in the median, and by about 0.3 e at most, in perchlorates, where our DFT code's match a calculation with all the electrons."}, "notes": ["Sites are numbered by element in the order of the structure's list, and are given only where an element's atoms differ by 0.05 e or more.", "A Bader charge is not an oxidation state: in a salt it's usually smaller, and in an alloy it also counts how the atoms share the space.", "Our own script averages the atoms' charges, and gives any maximum of the density on a bond between two like atoms of a non-metal or metalloid to those atoms.", "Electrons between the atoms, as in an electride, count as an atom's unless the density has a maximum there."], "structure": {"cell": {"a": 3.221, "c": 15.22}, "sites": [["Mg", "1a", 0, 0, 0], ["Ag", "2g", 0, 0, 0.2019], ["Ag", "2g", 0, 0, 0.4009], ["Zn", "1d", 0.5, 0.5, 0.5], ["Zn", "2h", 0.5, 0.5, 0.1075], ["Zn", "2h", 0.5, 0.5, 0.3026]], "relaxed_in": "r²SCAN", "starting_structure": "a calculated one from the Alexandria database"}, "values": {"mean_charges_e": {"Mg": 1.55, "Ag": -0.35, "Zn": -0.03}, "charges_of_unlike_sites_e": {"Ag1": -0.39, "Ag2": -0.3, "Zn1": 0.3, "Zn2": -0.54, "Zn3": 0.3}, "mean_basin_volumes_Å3": {"Mg": 6.1, "Ag": 18.2, "Zn": 15.8}}, "ground_state": {"method": "r²SCAN", "program": "our DFT code", "energy_above_hull_meV_per_atom": 46, "magnetic_order": "none"}, "run_times": {"this_property": ["Our DFT code, r²SCAN single point with Bader charges (10 atoms, 576 k-points): 23 s on 4 vCPUs (AMD EPYC)."]}}